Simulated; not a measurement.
{"formula": "BaSr2FeO5", "space_group": "Immm", "property": "surface energy and work function", "of": {"face": "(0 1 3)", "termination": "half a plane of FeO, with O at 0.46 Å beneath it as cut"}, "method": {"name": "r²SCAN on a slab", "program": "dft", "known_error": "In our r²SCAN tests on four faces of Fe and Ni, work functions were 0.25 to 1.0 eV too low, and Fe's mean surface energy matched measurement; other magnets' are untested."}, "notes": ["The slab was started in the crystal's magnetic order, and no other was tried at the face.", "The surface stress is rough: in our test on one face of a metal, it went from 0.8 to 1.9 N/m with the mesh and the thickness.", "The moments are sizes, for each element's outermost atoms, however deep those lie. Each is within a sphere whose radius is about 0.4 of its atom's shortest bond, so a change in that bond at the face changes the value by that alone.", "The cut leaves half of one plane on each side, and a face that ends in a whole plane can have very different values.", "The slab's atoms weren't shaken in DFT, so any distortion that orders the orbitals at the face may have been missed. In our tests with a U on six faces whose ions have a choice of orbitals, shaking lowered two surface energies, by 12 and 23%.", "The slab is bare and stoichiometric. A learned potential (PET-OMat) chose its cut and starting positions, from which r²SCAN relaxed it. A reconstruction may have been missed, and no other thickness was tried.", "The remaining notes are on the crystal's structure and ground state.", "r²SCAN can choose the wrong magnetic order, or give one to a crystal that really has none."], "caution": "Some of these results are doubtful; see the notes after them.", "values": {"surface_energy_J_per_m2": 0.82, "work_function_eV": 3.7, "tensile_surface_stress_averaged_over_directions_N_per_m": -0.8, "outer_atoms_move_out_from_slab_middle_A": {"O": -0.06, "Fe": -0.33}, "moment_within_spheres_of_topmost_atoms_μB": {"Fe": 3.6}, "their_moment_within_spheres_in_the_crystal_μB": {"Fe": 3.18}}, "structure": {"cell": {"a": 3.824, "b": 5.958, "c": 11.704}, "sites": [["Ba", "2a", 0, 0, 0], ["Sr", "4j", 0.5, 0, 0.2887], ["Fe", "2c", 0.5, 0.5, 0], ["O", "2d", 0.5, 0, 0.5], ["O", "8l", 0, 0.2312, 0.3762]], "relaxed_in": "r²SCAN", "starting_structure": "a calculated one from the Alexandria database", "slab": {"atoms": 72, "thickness_A": 13.4, "surface_cell": {"a": 3.82, "b": 20.87, "gamma": 90.0}}}, "ground_state": {"method": "r²SCAN", "program": "dft", "energy_above_hull_meV_per_atom": 45, "magnetic_order": "antiferromagnetic", "kind_of_order_is_decided_in_this_method": false}, "notes_on_the_results": {"notes": ["Those differ slightly, which adds to the error of any difference between the runs, and can by itself fail a check.", "The cut breaks 12.5 Ba–O (2.93 to 2.98 Å), 7.5 Sr–O (2.47 to 2.49 Å) and 5.0 Fe–O (1.89 to 2.11 Å) bonds per nm², for the two new faces together.", "In r²SCAN+U (U = 2.5 eV on Fe) the crystal is a metal. Here it's relaxed and cut without the U, which our slabs keep only for closed shells, or for magnets with a clear gap. The slab's d or f electrons may still have settled in other orbitals than the crystal's, which isn't checked directly.", "Another cut of this face gives 0.88 J/m², as the mean of its two sides.", "The remaining notes are on the crystal's structure and ground state.", "The magnetic order is undecided, since the lowest states are too close to rank with confidence.", "In its magnetic order, a distortion strains the crystal by up to 2.6% and shifts atoms by up to 0.06 Å, which is averaged out in the structure that is given.", "Without a U, the gap in r²SCAN of a compound with moments on an open d shell can be several times too narrow."]}, "run_times": {"this_property": ["The learned potential PET-OMat, first guess at the structure, which DFT may not use (36 atoms): 11 s on 4 vCPUs (AMD EPYC).", "The learned potential PET-OMat, screening and relaxations of candidate slabs, 4 runs: from 54 s (at most 96 atoms, 1 face) to 2.3 min (at most 165 atoms, 5 faces) on 16 vCPUs, summing to 6.8 min.", "r²SCAN relaxation in a fixed cell, 4 runs (spin-polarised, cell with vacuum): from 4.7 min (72 atoms, 20 k-points, 6 steps) to 13 min (72 atoms, 20 k-points, 10 steps) on 16 vCPUs (Intel Xeon), summing to 27 min.", "r²SCAN single point, 6 runs (spin-polarised): from 4.3 min (36 atoms, 540 k-points) to 9.9 min (72 atoms, 40 k-points, cell with vacuum) on 16 vCPUs (Intel Xeon), summing to 46 min.", "r²SCAN single point (72 atoms, 280 k-points, spin-polarised): 6.0 min on 32 vCPUs (Intel Xeon).", "r²SCAN single point (72 atoms, 45 k-points, spin-polarised, cell with vacuum): 17 min on 16 vCPUs (Intel Xeon).", "r²SCAN single point with band energies (72 atoms, 40 k-points, bands at 17 k-points, spin-polarised, cell with vacuum): 9.7 min on 16 vCPUs (Intel Xeon).", "Together these used 32 vCPU-hours.", "These runs were for 4 cuts of its faces together."]}}